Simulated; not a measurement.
{"fragment": "OH", "formula": "HO", "face": "Mo(321)", "about": "Part of a network of reactions for the thermal atomic layer deposition of Mo on itself. The slab was cut from the crystal at rev-vdW-DF2's lattice (a = 3.149 Å), and is 8.2 Å thick, with its lowest 45% of atoms held. It has narrow (110) terraces, between close-packed steps. In rev-vdW-DF2's tests of this slab with Cl, CO and an adatom, a finer k-mesh than the energies' moved an energy of adsorption by up to 0.02 eV (0.9%), a wider cell (where the site was the same) by 0.010 eV (0.5%), and more held layers by 0.007 eV (0.4%), where the percentages are of those energies' mean size.", "method": "Plane-wave PAW DFT. rev-vdW-DF2 made the structures and vibrations, from starts that learned potentials proposed, and r²SCAN+rVV10, optB88-vdW and RPBE are single points on those structures. optB88-vdW is close kin to rev-vdW-DF2, so their agreement shows little, and RPBE has no dispersion, so it binds large fragments too weakly. A star marks what is adsorbed. Each fragment is alone in its cell on a clean face, where a film that grows is crowded and rough. Energies are electronic, with no zero-point energy unless they say so. The slab is Mo66, with its lowest 30 atoms held, in a cell of 1.11 nm² by 22.5 Å, with a dipole correction. Its k-mesh is 2×2 shifted for structures and 3×3 for energies, which are extrapolated from a Gaussian smearing of 0.2 eV. Each energy had a search for lower electronic states. rev-vdW-DF2's also tested for a magnet, and the other methods have spin only where it found one. Free molecules and solids were relaxed in rev-vdW-DF2 too, in cells and meshes of their own, and each method has one cutoff for them and the slab. Atoms count as bonded within 1.22 times the sum of their covalent radii plus 0.1 Å, and hollows of different stacking aren't told apart. Wavenumbers are with the slab held still, so by the reduced mass the stretch of a bond to one of its atoms is too low, by up to about half where that atom is much the lighter.", "search": "The learned potential PET-MAD relaxed 32 starts, which were made by docking it at random sites. It then tried 16 changes to the lowest. Another learned potential relaxed 48 more starts. DFT relaxed 2 of the proposed structures.", "known_errors": ["Against 9 binding energies of H, O and small molecules on Ru, Rh and Ir, derived from measurements, the mean absolute error was 0.33 eV (29% of the mean size) in rev-vdW-DF2, 0.49 (43%) in r²SCAN+rVV10, 0.33 (29%) in optB88-vdW and 0.29 (25%) in RPBE. In rev-vdW-DF2, all of them were too strong. RPBE's error is mostly that of NH₃ and two alkanes, which it binds too weakly or not at all. In rev-vdW-DF2, 7 differences between them of over 0.2 eV (0.61 on average) were 25% off, and 100% had the right sign. So rev-vdW-DF2 missed our pass mark (0.2 eV and 25%, with differences under 50% off and 85% right in sign). Trends between faces are barely tested. No measured case had a halogen, a precursor or a large ligand, or was on Mo or a compound.", "A random 75 early fragments were searched again, about three times as hard and from another seed. In rev-vdW-DF2 that found a state over 0.1 eV lower (3% of a mean formation energy) in 6 of them, by at most 0.8 eV. The larger ones among them had had about 50 to 65 starts on PET-MAD, where later ones have 112."], "formation_energy_eV": {"reaction": "H2O(g) → OH* + 0.5 H2(g)", "rev-vdW-DF2": -1.81, "r²SCAN+rVV10": -1.99, "optB88-vdW": -1.86, "RPBE": -1.45, "range": "0.54 eV, 30% of their mean size (0.18 eV without RPBE)", "signs": "agree"}, "in_rev-vdW-DF2": {"bonded": "O to 2 Mo", "bonds_to_the_slab_Å": {"O1–Mo(s)": [2.1, 2.11]}, "own_bonds_Å": {"O1–H2": 0.97}, "bader_charge_e": -0.61, "bader_charges_e": {"O1": -1.17, "H2": 0.56}, "work_function_eV": {"clean": 4.45, "with_it": 4.33}, "d_band_centre_of_the_bonded_atoms_when_clean_eV": -0.15, "largest_move_of_a_slab_atom_Å": 0.11, "wavenumbers_cm-1": "118 287 422 487 681 3634", "poses_and_their_eV_above_it_on_the_structures_mesh": [["O to 2 Mo", 0.0], ["O to 3 Mo", 0.37]], "structure_Å": "O1 0.00 0.00 1.64; H2 0.59 0.61 2.12; Mo(s) -1.20 0.80 0.10; Mo(s) 0.82 -1.13 0.06"}, "run_times": ["a search for a fragment's poses with the learned potential PET-MAD (68 atoms): 116 s on 16 vCPUs (AMD EPYC).", "relaxations with a learned potential, and not DFT (68 atoms): 6 s on one shared H100.", "rev-vdW-DF2 relaxation of a slab, 3 runs (66 to 68 atoms): 29 to 95 s each on 16 vCPUs (AMD EPYC).", "rev-vdW-DF2 single point on a slab, with a search for lower electronic states, 3 runs (66 to 68 atoms): 15 to 526 s each on 16 vCPUs (AMD EPYC).", "r²SCAN+rVV10 single point on a slab, with a search for lower electronic states, 2 runs (66 to 68 atoms): 109 to 183 s each on 16 vCPUs (AMD EPYC).", "optB88-vdW single point on a slab, with a search for lower electronic states, 2 runs (66 to 68 atoms): 31 to 67 s each on 16 vCPUs (AMD EPYC).", "RPBE single point on a slab, with a search for lower electronic states, 2 runs (66 to 68 atoms): 29 to 70 s each on 16 vCPUs (AMD EPYC).", "rev-vdW-DF2 force constants of an adsorbate by finite differences in the DFT code (68 atoms): 213 s on 16 vCPUs (AMD EPYC)."]}